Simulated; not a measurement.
{"material": "Hf₂Ga₃ on CdSe(000-1)", "family": "metallic compounds on III–V and II–VI semiconductors", "design": {"semiconductor": "CdSe", "face": "(000-1)", "contact": "Hf2Ga3"}, "name": "Hf₂Ga₃ on CdSe(000-1)", "semiconductor": "CdSe", "semiconductor_face": "(000-1)", "contact": "Hf2Ga3", "contact_structure": "relaxed from COD 1522706", "contact_space_group": "Fdd2", "spin": "none, so any magnetic order is left out", "terminating_element": null, "segregated_element": null, "method": "Periodic cells of alternating semiconductor and contact, each with two interfaces and its own orientation of the contact, which takes the strain. The learned potential PET-MAD chose each cell's endings and arrangement. Our DFT code then relaxed all but the semiconductor's middle in r²SCAN (PAW, 480 eV). A barrier joins r²SCAN's Fermi level to the bulk's HSE06 band edges through the electrostatic potential in that middle, with spin–orbit coupling in the valence edge. It is the named face's, and the interface energy is the mean of that face's and the opposite one's. The interface energy is against the bulk semiconductor and the strained contact, whose strain energy is the learned potential's, at the chemical potentials given, which are in the middle of any range that is left free, and against the pure element for any added atoms. That with no reservoir has each cell at the potentials that favour it least, of those that the two crystals allow. A relaxation has settled once its forces are under 0.12 eV/Å and the next step promises under 0.03 eV, or once they are under 0.35 eV/Å and two steps have gained under 0.03 eV.", "check_against_measurements": {"summary": "This method failed its comparison with measurements on such contacts. Against 47 published barriers of cleanly laid contacts on III–V crystals, nearly all pure metals and two on an antimony-covered face, it was 0.30 eV off (root mean square), and 0.19 eV too low on average. The difference between two contacts on one crystal was 0.22 eV off, which is worse than the 0.17 eV of predicting none, though the difference between two semiconductors under one metal did beat that. These compounds, the ordered alloys and interface energies are unchecked. So these values are this method's, and aren't known to be a real contact's.", "properties": {}}, "notes": ["with one cell, the barrier is that of the arrangement found, and another search could give a different one", "on this polar face the barrier is rough, as the potential's slope in the semiconductor's middle is followed in a straight line to the face", "every interface is clean and at 0 K; the search lets the outer 3 to 4 Å of each crystal mix, which for a reactive metal can take up most or all of the contact, as that may be only 11 Å thick", "the search is short and can miss the lowest arrangement, and the barriers have no image lowering or band bending", "the k-mesh is shifted to leave out the zone's centre, so states at a band's very edge aren't sampled; a negative barrier means that the Fermi level lies in the band, and its size is rough", "VASP supplied the band edges' small steps from the k-mesh to the true extrema, and the spin–orbit shift", "the search could add or remove outer atoms, so the element that meets the contact needn't be the one that usually ends this face", "the comparison with measurements above has no II–VI crystal; in a separate one, electron barriers on ZnS, ZnTe and CdTe were nearly 0.4 eV too low"], "caution": "Some of these results are doubtful; see the notes after them.", "electron_barrier_eV": 0.01, "hole_barrier_eV": 1.4, "hse06_band_gap_eV": 1.41, "interface_energy_J_per_m2": 0.38, "interface_energy_with_no_reservoir_J_per_m2": 1.05, "values_are": "means over the cells", "cells_without_a_result": 0, "barrier_standard_error_eV": 0.14, "barrier_standard_error_is": "from the 0.14 eV by which such a contact's cells usually scatter", "chemical_potentials_against_the_elements_eV": {"Cd": -0.76, "Se": -0.76, "Hf": -0.7, "Ga": -0.47}, "cells": [{"contact_face": "(111)", "contact_strains_percent": [3.2, -5.2], "area_angstrom2": 114.5, "formula": "Cd48Ga57Hf45Se54", "electron_barrier_eV": 0.01, "hole_barrier_eV": 1.4, "interface_energy_J_per_m2": 0.38, "rough_electron_barrier_at_the_opposite_face_eV": -0.56, "depth_of_the_deepest_atom_whose_bonding_differs_from_the_bulks_angstrom": 3.6, "k_mesh": [4, 2, 1], "largest_force_eV_per_angstrom": 0.06, "relaxation_settled": true, "thickest_mixed_layer_angstrom": 0.4, "contact_atoms": 102, "contact_atoms_over_3.6_angstrom_from_the_semiconductors": 74, "structure_from_the_learned_potential": {"lattice_angstrom": [[6.519, 3.764, 0.0], [-10.865, 11.292, 0.0], [7.053, -2.806, 41.041]], "species": ["Ga", "Ga", "Ga", "Ga", "Ga", "Ga", "Hf", "Hf", "Hf", "Ga", "Ga", "Ga", "Ga", "Ga", "Ga", "Hf", "Hf", "Hf", "Hf", "Ga", "Hf", "Ga", "Hf", "Hf", "Hf", "Se", "Ga", "Se", "Se", "Se", "Se", "Se", "Se", "Cd", "Cd", "Cd", "Cd", "Cd", "Cd", "Cd", "Se", "Se", "Se", "Se", "Se", "Se", "Se", "Cd", "Cd", "Cd", "Cd", "Cd", "Cd", "Cd", "Se", "Se", "Se", "Se", "Se", "Se", "Se", "Cd", "Cd", "Cd", "Cd", "Cd", "Cd", "Cd", "Se", "Se", "Se", "Se", "Se", "Se", "Se", "Cd", "Cd", "Cd", "Cd", "Cd", "Cd", "Cd", "Se", "Se", "Se", "Se", "Se", "Se", "Se", "Cd", "Cd", "Cd", "Cd", "Cd", "Cd", "Cd", "Se", "Se", "Se", "Se", "Se", "Se", "Se", "Cd", "Cd", "Cd", "Cd", "Cd", "Cd", "Cd", "Se", "Se", "Se", "Se", "Se", "Se", "Se", "Cd", "Cd", "Cd", "Cd", "Cd", "Cd", "Se", "Se", "Se", "Hf", "Se", "Se", "Hf", "Hf", "Hf", "Ga", "Ga", "Ga", "Hf", "Hf", "Hf", "Ga", "Ga", "Hf", "Hf", "Ga", "Hf", "Ga", "Ga", "Ga", "Ga", "Ga", "Ga", "Hf", "Hf", "Hf", "Ga", "Ga", "Ga", "Ga", "Ga", "Ga", "Hf", "Hf", "Hf", "Ga", "Ga", "Ga", "Hf", "Hf", "Hf", "Hf", "Hf", "Hf", "Ga", "Ga", "Ga", "Ga", "Ga", "Ga", "Ga", "Ga", "Ga", "Hf", "Hf", "Hf", "Ga", "Ga", "Ga", "Ga", "Ga", "Ga", "Hf", "Hf", "Hf", "Ga", "Ga", "Ga", "Hf", "Hf", "Hf", "Hf", "Hf", "Hf", "Ga", "Ga", "Ga"], "cartesian_positions_angstrom": [[0.073, 4.799, -15.959], [-3.428, 8.588, -15.9], [-7.073, 12.295, -15.816], [-7.286, 9.922, -15.577], [-3.633, 6.159, -15.562], [-0.023, 2.422, -15.424], [-2.53, 3.695, -15.316], [-9.773, 11.252, -15.316], [-6.081, 7.503, -15.205], [-2.446, 10.826, -15.174], [1.129, 6.968, -15.135], [-0.843, 8.72, -15.134], [4.758, 3.185, -15.088], [-4.453, 12.5, -15.083], [2.739, 4.903, -14.991], [-5.008, 10.175, -13.74], [-1.375, 6.314, -13.699], [2.411, 2.377, -13.626], [1.563, 8.976, -13.331], [-3.685, 7.778, -13.317], [5.003, 5.268, -13.26], [0.642, 4.566, -13.257], [-8.42, 9.176, -13.242], [-1.806, 9.648, -12.769], [-5.263, 13.306, -12.61], [-2.663, 4.039, -12.565], [-9.986, 11.434, -12.563], [-6.306, 7.617, -12.362], [-6.962, 11.286, -12.104], [-0.219, 7.768, -11.71], [-3.487, 11.399, -11.69], [0.433, 2.45, -11.646], [3.704, 3.629, -11.609], [-10.758, 11.166, -9.852], [-6.604, 11.357, -9.354], [2.388, 3.675, -9.135], [-2.389, 11.344, -9.062], [0.001, 7.493, -9.065], [-2.066, 3.684, -9.17], [-4.463, 7.54, -9.056], [2.079, 1.167, -8.433], [-6.644, 8.815, -8.501], [-4.524, 12.661, -8.391], [-4.275, 5.002, -8.5], [-2.24, 8.788, -8.452], [4.577, 4.974, -8.426], [0.122, 4.966, -8.473], [2.173, 1.255, -5.757], [-6.519, 8.782, -5.757], [-4.346, 12.546, -5.757], [-4.346, 5.018, -5.757], [-2.173, 8.782, -5.757], [4.346, 5.018, -5.757], [0.0, 5.018, -5.757], [-6.519, 11.292, -4.877], [-4.346, 7.528, -4.877], [-2.173, 11.292, -4.877], [-2.173, 3.764, -4.877], [0.0, 7.528, -4.877], [0.0, 0.0, -4.877], [2.173, 3.764, -4.877], [-6.519, 11.292, -2.212], [-4.346, 7.528, -2.212], [-2.173, 11.292, -2.212], [-2.173, 3.764, -2.212], [0.0, 7.528, -2.212], [0.0, 0.0, -2.212], [2.173, 3.764, -2.212], [2.173, 1.255, -1.332], [-6.519, 8.782, -1.332], [-4.346, 12.546, -1.332], [-4.346, 5.018, -1.332], [-2.173, 8.782, -1.332], [4.346, 5.018, -1.332], [0.0, 5.018, -1.332], [2.173, 1.255, 1.332], [-6.519, 8.782, 1.332], [-4.346, 12.546, 1.332], [-4.346, 5.018, 1.332], [-2.173, 8.782, 1.332], [4.346, 5.018, 1.332], [0.0, 5.018, 1.332], [-6.519, 11.292, 2.212], [-4.346, 7.528, 2.212], [-2.173, 11.292, 2.212], [-2.173, 3.764, 2.212], [0.0, 7.528, 2.212], [0.0, 0.0, 2.212], [2.173, 3.764, 2.212], [-6.519, 11.292, 4.877], [-4.346, 7.528, 4.877], [-2.173, 11.292, 4.877], [-2.173, 3.764, 4.877], [0.0, 7.528, 4.877], [0.0, 0.0, 4.877], [2.173, 3.764, 4.877], [2.173, 1.255, 5.757], [-6.519, 8.782, 5.757], [-4.346, 12.546, 5.757], [-4.346, 5.018, 5.757], [-2.173, 8.782, 5.757], [4.346, 5.018, 5.757], [0.0, 5.018, 5.757], [2.299, 1.264, 8.349], [-6.636, 8.899, 8.443], [-4.251, 12.384, 8.433], [-4.507, 5.031, 8.39], [-2.069, 8.723, 8.376], [4.351, 5.008, 8.407], [0.033, 4.962, 8.388], [6.58, 3.718, 9.111], [-2.255, 3.823, 9.143], [-4.393, 7.621, 9.116], [2.227, 3.728, 9.323], [-0.05, 7.377, 9.426], [-6.478, 11.381, 9.476], [-2.078, 11.143, 9.567], [0.59, 0.866, 11.468], [-2.759, 4.671, 11.578], [-3.825, 7.712, 11.636], [2.554, 2.996, 11.9], [-0.956, 6.952, 12.011], [-6.315, 12.481, 12.086], [0.355, 9.469, 12.124], [-8.771, 9.738, 12.142], [-1.873, 1.992, 12.298], [-1.795, 10.981, 12.354], [-4.418, 10.495, 12.54], [0.94, 4.973, 12.754], [0.307, 2.549, 13.945], [-6.842, 10.04, 13.973], [-3.136, 6.36, 14.091], [-5.685, 7.538, 14.104], [-9.3, 11.393, 14.219], [-2.134, 3.838, 14.281], [-3.959, 12.55, 14.324], [3.13, 5.034, 14.384], [-0.594, 8.744, 14.508], [5.569, 3.747, 14.526], [1.931, 7.683, 14.867], [-3.696, 9.402, 14.925], [-7.369, 13.218, 14.915], [-1.558, 11.407, 15.061], [-0.185, 5.69, 15.075], [-5.878, 11.315, 16.192], [1.357, 3.707, 16.244], [-2.316, 7.512, 16.403], [-6.107, 8.862, 16.556], [1.021, 1.255, 16.559], [-2.597, 5.044, 16.639], [-5.026, 6.421, 16.729], [-8.555, 10.181, 16.7], [-1.364, 2.648, 16.721], [-4.918, 13.556, 16.861], [2.246, 5.959, 16.936], [3.948, 3.941, 16.924], [-3.334, 11.468, 16.973], [-1.379, 9.734, 17.02], [0.296, 7.709, 17.044], [-3.892, 9.155, 18.408], [-7.493, 12.93, 18.334], [-0.271, 5.381, 18.396], [-6.34, 10.427, 18.71], [0.899, 2.863, 18.714], [-2.748, 6.618, 18.776], [-7.662, 7.943, 18.866], [-0.441, 0.384, 18.853], [-4.069, 4.142, 18.875], [-4.39, 12.346, 19.463], [2.846, 4.796, 19.474], [-0.792, 8.565, 19.521], [-8.811, 10.62, 19.457], [-1.573, 3.064, 19.479], [-5.208, 6.842, 19.494], [4.29, 2.83, 20.681], [0.668, 6.608, 20.718], [-2.963, 10.384, 20.716], [-6.856, 11.692, 21.032], [0.414, 4.174, 21.024], [-3.224, 7.937, 21.06], [1.591, 1.778, 21.251], [-2.011, 5.534, 21.266], [-5.647, 9.306, 21.268], [-8.54, 8.861, 21.414], [-1.315, 1.318, 21.395], [-4.927, 5.089, 21.425], [-3.994, 14.361, 21.45], [3.238, 6.832, 21.462], [-0.388, 10.606, 21.47], [-4.569, 12.024, 22.809], [2.693, 4.502, 22.838], [-0.926, 8.285, 22.84], [-7.013, 13.291, 23.199], [0.26, 5.779, 23.245], [-3.401, 9.549, 23.226], [-8.314, 10.779, 23.364], [-1.063, 3.29, 23.313], [-4.717, 7.042, 23.355], [5.796, 3.974, 23.905], [2.203, 7.738, 23.96], [-1.435, 11.447, 23.969], [1.416, 2.196, 23.984], [-2.219, 5.999, 23.969], [-5.833, 9.716, 24.046]]}, "structure_relaxed_in_r2scan": {"lattice_angstrom": [[6.519, 3.764, 0.0], [-10.865, 11.292, 0.0], [7.064, -2.816, 41.042]], "species": ["Ga", "Ga", "Ga", "Ga", "Ga", "Ga", "Hf", "Hf", "Hf", "Ga", "Ga", "Ga", "Ga", "Ga", "Ga", "Hf", "Hf", "Hf", "Hf", "Ga", "Hf", "Ga", "Hf", "Hf", "Hf", "Se", "Ga", "Se", "Se", "Se", "Se", "Se", "Se", "Cd", "Cd", "Cd", "Cd", "Cd", "Cd", "Cd", "Se", "Se", "Se", "Se", "Se", "Se", "Se", "Cd", "Cd", "Cd", "Cd", "Cd", "Cd", "Cd", "Se", "Se", "Se", "Se", "Se", "Se", "Se", "Cd", "Cd", "Cd", "Cd", "Cd", "Cd", "Cd", "Se", "Se", "Se", "Se", "Se", "Se", "Se", "Cd", "Cd", "Cd", "Cd", "Cd", "Cd", "Cd", "Se", "Se", "Se", "Se", "Se", "Se", "Se", "Cd", "Cd", "Cd", "Cd", "Cd", "Cd", "Cd", "Se", "Se", "Se", "Se", "Se", "Se", "Se", "Cd", "Cd", "Cd", "Cd", "Cd", "Cd", "Cd", "Se", "Se", "Se", "Se", "Se", "Se", "Se", "Cd", "Cd", "Cd", "Cd", "Cd", "Cd", "Se", "Se", "Se", "Hf", "Se", "Se", "Hf", "Hf", "Hf", "Ga", "Ga", "Ga", "Hf", "Hf", "Hf", "Ga", "Ga", "Hf", "Hf", "Ga", "Hf", "Ga", "Ga", "Ga", "Ga", "Ga", "Ga", "Hf", "Hf", "Hf", "Ga", "Ga", "Ga", "Ga", "Ga", "Ga", "Hf", "Hf", "Hf", "Ga", "Ga", "Ga", "Hf", "Hf", "Hf", "Hf", "Hf", "Hf", "Ga", "Ga", "Ga", "Ga", "Ga", "Ga", "Ga", "Ga", "Ga", "Hf", "Hf", "Hf", "Ga", "Ga", "Ga", "Ga", "Ga", "Ga", "Hf", "Hf", "Hf", "Ga", "Ga", "Ga", "Hf", "Hf", "Hf", "Hf", "Hf", "Hf", "Ga", "Ga", "Ga"], "cartesian_positions_angstrom": [[0.095, 4.753, -15.908], [-3.446, 8.552, -15.9], [-7.077, 12.268, -15.851], [-7.291, 9.89, -15.57], [-3.686, 6.121, -15.539], [-0.085, 2.37, -15.443], [-2.557, 3.662, -15.287], [-9.761, 11.224, -15.31], [-6.101, 7.473, -15.202], [-2.484, 10.796, -15.14], [1.116, 6.984, -15.106], [-0.84, 8.694, -15.086], [4.767, 3.173, -15.053], [-4.473, 12.452, -15.036], [2.734, 4.885, -14.98], [-5.017, 10.129, -13.689], [-1.386, 6.326, -13.658], [2.393, 2.417, -13.635], [1.59, 8.967, -13.263], [-3.705, 7.754, -13.275], [5.007, 5.293, -13.225], [0.699, 4.676, -13.227], [-8.442, 9.149, -13.255], [-1.825, 9.614, -12.744], [-5.228, 13.277, -12.531], [-2.605, 4.073, -12.492], [-9.962, 11.446, -12.579], [-6.294, 7.63, -12.332], [-7.017, 11.312, -12.083], [-0.213, 7.8, -11.657], [-3.477, 11.382, -11.647], [0.456, 2.554, -11.649], [3.738, 3.615, -11.574], [-10.763, 11.186, -9.904], [-6.598, 11.362, -9.352], [2.363, 3.688, -9.147], [-2.356, 11.339, -9.075], [0.036, 7.516, -9.041], [-2.056, 3.68, -9.378], [-4.443, 7.524, -9.212], [2.073, 1.175, -8.413], [-6.603, 8.8, -8.482], [-4.499, 12.655, -8.374], [-4.228, 5.014, -8.481], [-2.238, 8.777, -8.429], [4.55, 5.016, -8.414], [0.092, 4.973, -8.458], [2.173, 1.255, -5.757], [-6.519, 8.782, -5.757], [-4.346, 12.546, -5.757], [-4.346, 5.018, -5.757], [-2.173, 8.782, -5.757], [4.346, 5.018, -5.757], [0.0, 5.018, -5.757], [-6.519, 11.292, -4.877], [-4.346, 7.528, -4.877], [-2.173, 11.292, -4.877], [-2.173, 3.764, -4.877], [0.0, 7.528, -4.877], [0.0, 0.0, -4.877], [2.173, 3.764, -4.877], [-6.519, 11.292, -2.212], [-4.346, 7.528, -2.212], [-2.173, 11.292, -2.212], [-2.173, 3.764, -2.212], [0.0, 7.528, -2.212], [0.0, 0.0, -2.212], [2.173, 3.764, -2.212], [2.173, 1.255, -1.332], [-6.519, 8.782, -1.332], [-4.346, 12.546, -1.332], [-4.346, 5.018, -1.332], [-2.173, 8.782, -1.332], [4.346, 5.018, -1.332], [0.0, 5.018, -1.332], [2.173, 1.255, 1.332], [-6.519, 8.782, 1.332], [-4.346, 12.546, 1.332], [-4.346, 5.018, 1.332], [-2.173, 8.782, 1.332], [4.346, 5.018, 1.332], [0.0, 5.018, 1.332], [-6.519, 11.292, 2.212], [-4.346, 7.528, 2.212], [-2.173, 11.292, 2.212], [-2.173, 3.764, 2.212], [0.0, 7.528, 2.212], [0.0, 0.0, 2.212], [2.173, 3.764, 2.212], [-6.519, 11.292, 4.877], [-4.346, 7.528, 4.877], [-2.173, 11.292, 4.877], [-2.173, 3.764, 4.877], [0.0, 7.528, 4.877], [0.0, 0.0, 4.877], [2.173, 3.764, 4.877], [2.173, 1.255, 5.757], [-6.519, 8.782, 5.757], [-4.346, 12.546, 5.757], [-4.346, 5.018, 5.757], [-2.173, 8.782, 5.757], [4.346, 5.018, 5.757], [0.0, 5.018, 5.757], [2.303, 1.279, 8.368], [-6.618, 8.893, 8.481], [-4.237, 12.413, 8.463], [-4.502, 5.062, 8.414], [-2.06, 8.729, 8.393], [4.363, 5.046, 8.433], [0.048, 5.002, 8.411], [6.582, 3.742, 9.092], [-2.244, 3.856, 9.111], [-4.374, 7.636, 9.143], [2.236, 3.754, 9.288], [-0.024, 7.419, 9.434], [-6.468, 11.39, 9.466], [-2.083, 11.151, 9.546], [0.632, 0.912, 11.467], [-2.707, 4.675, 11.591], [-3.728, 7.831, 11.689], [2.566, 3.046, 11.895], [-0.936, 6.976, 12.105], [-6.369, 12.472, 12.093], [0.425, 9.564, 12.124], [-8.756, 9.755, 12.106], [-1.883, 1.98, 12.267], [-1.791, 10.985, 12.37], [-4.427, 10.525, 12.544], [0.953, 4.978, 12.734], [0.316, 2.554, 13.932], [-6.868, 10.05, 13.985], [-3.178, 6.34, 14.095], [-5.691, 7.553, 14.12], [-9.282, 11.409, 14.223], [-2.124, 3.845, 14.245], [-4.006, 12.586, 14.32], [3.126, 5.038, 14.367], [-0.565, 8.766, 14.489], [5.595, 3.839, 14.77], [1.95, 7.676, 14.952], [-3.69, 9.395, 14.911], [-7.351, 13.211, 14.945], [-1.584, 11.439, 15.087], [-0.171, 5.668, 15.073], [-5.883, 11.301, 16.222], [1.365, 3.686, 16.276], [-2.31, 7.499, 16.379], [-6.125, 8.86, 16.556], [1.01, 1.242, 16.58], [-2.622, 5.04, 16.633], [-5.046, 6.41, 16.75], [-8.58, 10.174, 16.719], [-1.372, 2.648, 16.706], [-4.956, 13.535, 16.9], [2.232, 5.958, 16.948], [3.944, 3.954, 16.974], [-3.351, 11.465, 16.977], [-1.405, 9.722, 17.011], [0.287, 7.7, 17.052], [-3.913, 9.145, 18.407], [-7.512, 12.932, 18.354], [-0.285, 5.369, 18.399], [-6.359, 10.416, 18.714], [0.872, 2.846, 18.731], [-2.751, 6.606, 18.783], [-7.67, 7.935, 18.863], [-0.446, 0.377, 18.871], [-4.085, 4.139, 18.88], [-4.403, 12.303, 19.503], [2.827, 4.758, 19.518], [-0.797, 8.537, 19.547], [-8.831, 10.608, 19.468], [-1.602, 3.052, 19.469], [-5.227, 6.832, 19.493], [4.31, 2.803, 20.734], [0.683, 6.579, 20.76], [-2.936, 10.346, 20.729], [-6.879, 11.665, 21.055], [0.375, 4.144, 21.042], [-3.251, 7.906, 21.066], [1.587, 1.76, 21.234], [-2.026, 5.513, 21.268], [-5.651, 9.289, 21.239], [-8.545, 8.85, 21.424], [-1.314, 1.315, 21.41], [-4.927, 5.09, 21.428], [-3.976, 14.345, 21.48], [3.253, 6.808, 21.476], [-0.368, 10.592, 21.499], [-4.566, 12.011, 22.83], [2.688, 4.474, 22.847], [-0.943, 8.255, 22.834], [-7.017, 13.247, 23.227], [0.254, 5.734, 23.262], [-3.412, 9.52, 23.234], [-8.334, 10.752, 23.404], [-1.07, 3.258, 23.349], [-4.693, 7.027, 23.387], [5.795, 3.918, 23.966], [2.198, 7.699, 23.974], [-1.449, 11.406, 24.013], [1.39, 2.171, 23.971], [-2.225, 5.959, 23.988], [-5.858, 9.682, 24.011]]}}], "notes_on_the_results": {"notes": ["in cell 1 the two interfaces together are rich in the semiconductor's anions, as the search could choose among a face's endings and add atoms; a real contact with fewer to draw on could have another barrier", "at electron barriers under 0.16 eV the Fermi level is inside r²SCAN's own conduction band, whose electrons may hold the barrier up", "the search could add or remove atoms at the chemical potentials given, as if from a reservoir, and the interface energy includes what that gained; had the two crystals been their only source, with pure elements left over, the same cells would give 1.05 J/m², or less if those elements reacted in turn", "the calculated gap is 0.2 to 0.4 eV narrower than the measured one"]}, "run_times": ["structure search with the learned potential PET-MAD, 2 runs (192 to 204 atoms): 665 to 1,162 s each on 16 vCPUs (AMD EPYC, Intel Xeon).", "r²SCAN relaxation in our DFT code (204 atoms): 644 s on 60 vCPUs (AMD EPYC).", "r²SCAN single point in our DFT code (204 atoms): 915 s on 60 vCPUs (AMD EPYC)."]}